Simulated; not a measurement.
{"formula": "FeRh4Al3", "space_group": "P4/mmm", "property": "relaxed structure and formation energy", "method": {"name": "r²SCAN", "program": "dft", "known_error": "On magnetic metals in our tests, it missed measured formation enthalpies by 0.08 eV per atom and volumes by 2% on average. Its competing phases and elements may have used one too. Put on one zero, their energies agreed within 0.13 meV per atom in nine of ten, but about one magnetic run in fifty ended in another state."}, "notes": ["A learned potential took the relaxation's first steps, and DFT finished it. No distortion of lower symmetry was looked for, except any that an order of spins or orbitals brings, so the crystal may be unstable against one.", "The hull is built from a list of measured and predicted phases of these elements, in the same method. Most of those were relaxed by a learned potential and then loosely by DFT, which in a few left the potential's cell as it was.", "In our tests the cohesive energies of 22 transition metals missed by 0.4 eV per atom on average, and a compound carries its elements' errors in proportion.", "The states at the Fermi level are averaged over about 0.1 eV.", "A label such as Al1 counts that element's sites, in the structure's order.", "The formation energy is relative to ferromagnetic bcc Fe, fcc Rh and fcc Al.", "r²SCAN puts the magnetic metals Cr, Fe and Co too low in energy beside many of their compounds, so one that has been made can seem unstable, most of all where that element is among its competing phases. In our tests, the formation energies of CoSb, Co₂P, Zr₂Co, HfCo₂, FeGe, FeSi and Cr₃Si lay about 0.1 to 0.2 eV per atom above measured ones, but those of Pt's alloys with Cr or Fe (CrPt₃, FePt, FePt₃ and Fe₃Pt) lay about as far below.", "r²SCAN can give a metal moments that are too large, or that the real one lacks, and can choose the wrong order."], "structure": {"cell": {"a": 4.216, "c": 5.965}, "sites": [["Fe", "1a", 0, 0, 0], ["Rh", "4i", 0, 0.5, 0.2506], ["Al", "1b", 0, 0, 0.5], ["Al", "1c", 0.5, 0.5, 0], ["Al", "1d", 0.5, 0.5, 0.5]], "relaxed_in": "r²SCAN", "before_relaxation": {"source": "a calculated one from the Alexandria database", "space_group": "P4/mmm", "cell": {"a": 4.247, "c": 6.018}, "sites": [["Fe", "1a", 0, 0, 0], ["Rh", "4i", 0, 0.5, 0.2519], ["Al", "1b", 0, 0, 0.5], ["Al", "1c", 0.5, 0.5, 0], ["Al", "1d", 0.5, 0.5, 0.5]]}}, "values": {"formation_energy_eV_per_atom": -0.943, "energy_above_hull_meV_per_atom": 6, "cohesive_energy_eV_per_atom": 5.59, "band_gap_eV": 0.0, "states_at_fermi_level_per_eV_per_atom": 0.25, "unenhanced_sommerfeld_coefficient_mJ_per_K2_per_mol_of_atoms": 0.58, "density_g_per_cm3": 8.59, "volume_Å3_per_atom": 13.25, "magnetic_order": "antiferromagnetic", "kind_of_order_is_decided_in_this_method": true, "net_moment_μB_per_formula_unit": 0.0, "dimensions_of_bonding": 3, "is_polar": false, "nearest_neighbours_Å": {"Fe–Rh": 2.58, "Rh–Al": 2.58}, "neighbours": {"Fe": "8 Rh at 2.58 Å and 6 Al at 2.98 Å", "Rh": "6 Al at 2.58 Å, 2 Fe at 2.58 Å and 6 Rh (5 at 2.98 and 1 at 2.99 Å)", "Al1": "8 Rh at 2.58 Å, 4 Al at 2.98 Å and 2 Fe at 2.98 Å", "Al2": "8 Rh at 2.58 Å, 4 Fe at 2.98 Å and 2 Al at 2.98 Å", "Al3": "8 Rh at 2.58 Å and 6 Al at 2.98 Å"}, "lowest_mixture_of_other_formulas": [{"formula": "RhAl", "space_group": "Pm-3m", "share_of_atoms": 0.5, "formation_energy_eV_per_atom": -1.167, "structure_is_from": "the Materials Project"}, {"formula": "Rh2FeAl", "space_group": "Fm-3m", "share_of_atoms": 0.5, "formation_energy_eV_per_atom": -0.721, "structure_is_from": "the Materials Project"}], "energy_above_that_mixture_meV_per_atom": 1}, "notes_on_the_results": {"notes": ["The crystal lies 6 meV per atom above another structure of this formula, one from our own calculations in space group Im-3m. That structure has a formation energy of −0.949 eV per atom and 13.3 Å³ per atom, and is listed with 8 atoms in its primitive cell. On its own mesh of k-points, that structure's gap is zero in r²SCAN.", "The relaxed crystal is itself among the listed phases, one from Alexandria.", "Its electrons could fill whole bands, but these overlap the next by at least 0.70 eV."]}, "run_times": {"relaxation_and_ground_state": ["The learned potential PET-OMat, first guess at the structure, which DFT may not use (8 atoms): 8 s on 4 vCPUs (AMD EPYC).", "r²SCAN single point, 11 runs: from 7 s (8 atoms, 500 k-points, spin-polarised, light settings) to 31 s (8 atoms, 864 k-points, spin-polarised) on 4 vCPUs, summing to 2.9 min.", "r²SCAN single point, 2 runs (16 atoms, spin-polarised, light settings): 7 s (256 k-points) and 13 s (250 k-points) on 16 vCPUs.", "r²SCAN relaxation (8 atoms, 392 k-points, spin-polarised, 6 steps): 26 s on 4 vCPUs (Intel Xeon Platinum 8488C).", "r²SCAN relaxation (16 atoms, 196 k-points, spin-polarised, 4 steps): 8 s on 16 vCPUs (AMD EPYC).", "r²SCAN single point with band energies, 3 runs (16 atoms, 432 k-points, spin-polarised): from 8 s (bands at 14 k-points) to 42 s (bands at 335 k-points) on 16 vCPUs (AMD EPYC), summing to 67 s.", "r²SCAN single point with band energies (16 atoms, 432 k-points, bands at 31 k-points, spin-polarised): 44 s on 4 vCPUs (Intel Xeon 6975P-C).", "Together these used 42 vCPU-minutes."]}}